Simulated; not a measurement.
{"reaction": "Hf(NMe2)3(OMe) → HfH(NMe2)3 + HCHO", "what": "β-Hydride elimination from OMe in tris(dimethylamido)(methoxo)hafnium, in the gas", "ligands": {"NMe2": "dimethylamido", "OMe": "methoxo"}, "about": "Each species is calculated as one uncharged molecule in vacuum, in its lowest form found, whatever its form in a real solid, liquid or vapour. Molecules are chosen to fill series, and some have never been made.", "series": ["β-Hydride elimination from OMe in M(NMe2)3(OMe), in the gas", "β-Hydride elimination from X in Hf(NMe2)3X, in the gas", "β-Hydride elimination from OMe in Hf(OMe)Z3, in the gas"], "method": {"program": "The DFT code, in Gaussian basis sets, with all electrons and scalar relativity (X2C).", "structures": "Shapes, conformers and spins were searched with the learned potential OrbMol-v2. The lowest few of each spin were then relaxed in PBE0-D3(BJ), which also gave the harmonic vibrations. That used x2c-TZVPPall on C and H, and the energies' basis on other atoms.", "energies": "Single points on those structures, each with a search for lower electronic states, in x2c-TZVPPall (quadruple zeta from K on) with added diffuse functions, and with no counterpoise correction. Open shells are unrestricted, and so is a singlet where that lowers it. Each species has the spin that is lowest in ωB97M-V, which is the main method. ωB97M(2) is a double hybrid.", "CCSD(T)": "On restricted Hartree–Fock orbitals, in x2c-TZVPPall, plus MP2's change on going to x2c-QZVPPall with added diffuse functions. Hf to Hg instead have cc-pwCVTZ-PP and cc-pwCVQZ-PP, with core potentials. The valence is correlated, with any shells just under it, and the rest is frozen. It isn't extrapolated to a complete basis.", "thermal_terms": "An ideal gas at 1 bar, of rigid rotors with PBE0-D3(BJ)'s unscaled harmonic vibrations. The entropy of modes under about 100 cm⁻¹ is damped by Grimme's formula. Only one conformer counts, so entropies and free energies of floppy molecules are rough. All the methods share these terms, and the spin–orbit shift.", "charges_and_bond_orders": "Intrinsic charges and spin populations come from the DFT code's own form of intrinsic atomic orbitals, and bond orders are Wiberg–Mayer indices in similar orbitals.", "spin_orbit_coupling": "Its shift is that of self-consistent two-component PBE0, in a triple-zeta basis with spin–orbit core potentials on heavy atoms. A light degenerate radical has its first-order lowering instead, and a free F, Cl or Br atom has its hydride's shift plus that lowering (an atom's from the DFT code's built-in PBE atom)."}, "check_against_measurements": "This kind of step is unchecked, as the check had no such case. On 16 measured enthalpies of reductive elimination (of H2, CH4, SiH4 or a halogen, mostly from groups 13 and 14), ωB97M-V is off by a mean of 11 kJ/mol (3.7%), and passes the marks that were set beforehand.", "check_of_the_search": "Of 139 random reactions that were searched again, with 2.5 times the effort and other random starts, 0 of 263 species and 2 of 32 saddles came out over 4 kJ/mol lower. The largest fall in a barrier was 41 kJ/mol (13%). The reaction enthalpies moved by a mean of 0.1 kJ/mol (0.04%). That leaves out 1 whose repeat hadn't ended.", "products_less_reactants": {"enthalpy_at_298_K_kJ_per_mol": {"ωB97M-V": 248.0, "PBE0-D3(BJ)": 257.1, "r²SCAN-D4": 258.0, "ωB97M(2)": 248.9, "CCSD(T)": 254.5}, "agreement": "The 5 values agree on its sign. They span 10 kJ/mol, or 4% of ωB97M-V's.", "its_parts_kJ_per_mol": {"ωB97M-V electronic energy": 269.8, "spin–orbit shift": -0.4, "PBE0-D3(BJ) zero-point energy": -21.1, "heating to 298 K": -0.2}, "PBE0-D3(BJ)_entropy_at_298_K_J_per_mol_K": 140, "ωB97M-V_Gibbs_energy_at_1_bar_kJ_per_mol": {"298 K": 206, "500 K": 175, "700 K": 142}, "D3(BJ)_dispersion's_part_of_PBE0's_value_kJ_per_mol": 7.1}, "barrier": {"path": "One step, in the reactant's spin, in which a hydrogen moves from the ligand's β carbon to the centre, through a four-membered ring. No other mechanism was searched, and one may be faster.", "search": "It's the lowest found in 40 tries with the learned potential OrbMol-v2, refined in PBE0-D3(BJ). Only the potential's own saddle, which lies close by, was followed downhill to both sides.", "check_against_measurements": "This reaction counts as unchecked, as the check had too few cases like it. A check on 9 measured activation energies (of β-hydride elimination from alkyls of B, Al and Ga, and of the decay of SiH4, Si2H6 and GeH4) missed its marks, as only 5 gave a saddle in PBE0. With ωB97M-V added for such saddles, 9 of the same cases give one, and ωB97M-V is off by a mean of 10 kJ/mol (6.3%), and most on Si2H6, whose saddle lies under its products. Its changes between like molecules are 83% off, and too few are clear for a verdict.", "notes": ["In enthalpy the saddle lies below the separate products, so parting those takes more than this barrier."], "from_the_separate_reactants_to_the_saddle_without_tunnelling": {"enthalpy_at_298_K_kJ_per_mol": {"ωB97M-V": 233.5, "PBE0-D3(BJ)": 246.7, "r²SCAN-D4": 243.6, "ωB97M(2)": 235.4, "CCSD(T)": 241.2}, "agreement": "The 5 values agree on its sign. They span 13 kJ/mol, or 6% of ωB97M-V's.", "its_parts_kJ_per_mol": {"ωB97M-V electronic energy": 250.9, "spin–orbit shift": -0.2, "PBE0-D3(BJ) zero-point energy": -14.7, "heating to 298 K": -2.5}, "PBE0-D3(BJ)_entropy_at_298_K_J_per_mol_K": -15, "ωB97M-V_Gibbs_energy_at_1_bar_kJ_per_mol": {"298 K": 238, "500 K": 239, "700 K": 238}, "D3(BJ)_dispersion's_part_of_PBE0's_value_kJ_per_mol": -5.9}, "saddle_in_PBE0-D3(BJ)": {"imaginary_wavenumber_cm⁻¹": 207, "breaking": [{"bond": "C–H", "length_Å": 2.474, "order": 0.05}, {"bond": "Hf–O", "length_Å": 2.609, "order": 0.15}], "forming": [{"bond": "Hf–H", "length_Å": 1.906, "order": 0.69}], "moving_hydrogen's_intrinsic_charge_e": -0.41, "centre's_intrinsic_charge_e": 1.3, "atoms_Å": "Hf 0.000 0.000 0.000; C -1.801 -1.230 -2.167; N -1.499 -1.164 -0.756; C -2.303 -2.119 -0.032; H -2.858 -0.997 -2.362; H -1.195 -0.526 -2.739; H -1.611 -2.233 -2.575; H -2.076 -2.111 1.033; H -2.139 -3.141 -0.407; H -3.376 -1.905 -0.138; C 0.665 1.342 -2.598; N 1.175 0.452 -1.583; C 2.516 0.018 -1.875; H 1.296 2.234 -2.706; H -0.340 1.696 -2.344; H 0.611 0.854 -3.583; H 2.879 -0.664 -1.104; H 3.215 0.865 -1.938; H 2.566 -0.513 -2.836; C 1.127 -1.959 2.174; N 1.286 -0.783 1.362; C 2.518 -0.086 1.640; H 0.189 -2.469 1.943; H 1.116 -1.716 3.247; H 1.944 -2.677 2.014; H 2.581 0.227 2.692; H 2.605 0.817 1.026; H 3.400 -0.710 1.435; C -1.281 0.972 2.614; O -1.579 -0.068 2.076; H -0.492 1.793 0.417; H -2.055 1.651 3.006; H -0.232 1.267 2.773"}}, "rates": {"method": "Transition-state theory for this one path, with no tunnelling or recrossing. It's capped where the step or its reverse would outrun the collisions of hard spheres 5 Å across. It's the forward rate alone, in the high-pressure limit, so a small molecule at a reactor's pressure can be far slower, and a surface far faster. The rates aren't checked against measurements, and an error of 10 kJ/mol changes one 8-fold at 300 °C. The methods share their entropies, whose error can be tenfold too, and isn't in the spread.", "200 °C": {"log10_of_the_rate_per_s": {"ωB97M-V": -13.3, "PBE0-D3(BJ)": -14.8, "r²SCAN-D4": -14.4, "ωB97M(2)": -13.5, "CCSD(T)": -14.2}, "spread_across_methods_in_powers_of_ten": 1.5, "in_ωB97M-V": {"set_by": "the saddle", "ΔH_kJ_per_mol": 234, "log10_of_the_prefactor_of_exp(−ΔH/RT)_per_s": 12.4}}, "300 °C": {"log10_of_the_rate_per_s": {"ωB97M-V": -8.7, "PBE0-D3(BJ)": -9.9, "r²SCAN-D4": -9.6, "ωB97M(2)": -8.8, "CCSD(T)": -9.4}, "spread_across_methods_in_powers_of_ten": 1.2, "in_ωB97M-V": {"set_by": "the saddle", "ΔH_kJ_per_mol": 234, "log10_of_the_prefactor_of_exp(−ΔH/RT)_per_s": 12.6}}, "400 °C": {"log10_of_the_rate_per_s": {"ωB97M-V": -5.3, "PBE0-D3(BJ)": -6.4, "r²SCAN-D4": -6.1, "ωB97M(2)": -5.5, "CCSD(T)": -5.9}, "spread_across_methods_in_powers_of_ten": 1.0, "in_ωB97M-V": {"set_by": "the saddle", "ΔH_kJ_per_mol": 233, "log10_of_the_prefactor_of_exp(−ΔH/RT)_per_s": 12.8}}}, "species": [{"species": "Hf(NMe2)3(OMe)", "name": "tris(dimethylamido)(methoxo)hafnium", "formula": "C7H21HfN3O", "spin": "singlet", "starts_relaxed": {"by the learned potential": 32, "by DFT, until clearly higher": 2}, "in_PBE0-D3(BJ)": {"bonds_to_the_centre": [{"ligand": "NMe2", "count": 3, "distances_Å": {"Hf–N": 2.032}, "bond_order": 0.96, "relaxed_force_constant_N_per_m": 304, "ligand's_intrinsic_charge_e": -0.34}, {"ligand": "OMe", "count": 1, "distances_Å": {"Hf–O": 1.928}, "bond_order": 0.95, "relaxed_force_constant_N_per_m": 376, "ligand's_intrinsic_charge_e": -0.39}], "angles_degrees": {"N–Hf–N": [107], "N–Hf–O": [112]}, "centre's_charge_e": {"intrinsic": 1.42, "Bader": 2.5}, "dipole_moment_D": 0.44, "highest_filled_level_eV": -5.86, "orbital_gap_eV": 5.56, "zero_point_energy_kJ_per_mol": 747.3, "entropy_at_298_K_J_per_mol_K": 610, "strongest_harmonic_infrared_bands_[cm⁻¹,km/mol]": [[991, 384], [1237, 549], [2964, 702], [2997, 427], [3062, 189]], "atoms_Å": "Hf 0.000 0.000 0.000; C -1.576 -1.907 -1.946; N -1.370 -1.363 -0.630; C -2.340 -1.853 0.319; H -2.576 -1.667 -2.336; H -0.839 -1.508 -2.645; H -1.485 -3.003 -1.951; H -2.177 -1.416 1.311; H -2.284 -2.945 0.434; H -3.370 -1.607 0.021; C 0.192 1.737 -2.440; N 0.902 0.754 -1.657; C 2.220 0.496 -2.176; H 0.724 2.699 -2.477; H -0.801 1.932 -2.020; H 0.045 1.404 -3.478; H 2.738 -0.239 -1.557; H 2.834 1.408 -2.204; H 2.182 0.103 -3.203; C 1.610 -2.432 1.184; N 1.418 -1.012 1.046; C 2.365 -0.256 1.829; H 0.871 -2.978 0.595; H 1.514 -2.758 2.231; H 2.608 -2.742 0.842; H 2.297 -0.492 2.901; H 2.194 0.821 1.723; H 3.401 -0.451 1.516; C -1.393 2.382 1.830; O -0.814 1.388 1.063; H -0.943 2.421 2.828; H -1.261 3.365 1.363; H -2.468 2.208 1.952"}}, {"species": "HfH(NMe2)3", "name": "tris(dimethylamido)hydridohafnium", "formula": "C6H19HfN3", "spin": "singlet", "starts_relaxed": {"by the learned potential": 32, "by DFT, until clearly higher": 1}, "in_PBE0-D3(BJ)": {"bonds_to_the_centre": [{"ligand": "H", "count": 1, "distances_Å": {"Hf–H": 1.872}, "bond_order": 0.78, "relaxed_force_constant_N_per_m": 151, "ligand's_intrinsic_charge_e": -0.39}, {"ligand": "NMe2", "count": 3, "distances_Å": {"Hf–N": 2.015}, "bond_order": 1.02, "relaxed_force_constant_N_per_m": 317, "ligand's_intrinsic_charge_e": -0.29}], "angles_degrees": {"H–Hf–N": [107, 108], "N–Hf–N": [111, 112]}, "centre's_charge_e": {"intrinsic": 1.27, "Bader": 2.35}, "dipole_moment_D": 2.06, "highest_filled_level_eV": -6.21, "orbital_gap_eV": 5.93, "zero_point_energy_kJ_per_mol": 656.1, "entropy_at_298_K_J_per_mol_K": 531, "strongest_harmonic_infrared_bands_[cm⁻¹,km/mol]": [[561, 232], [981, 352], [1633, 328], [2972, 527], [3013, 228]], "atoms_Å": "Hf 0.000 0.000 0.000; H -0.229 1.854 0.106; C -0.241 -0.043 -2.903; N 0.678 -0.415 -1.851; C 1.890 -1.005 -2.351; H 0.199 0.689 -3.593; H -0.562 -0.912 -3.495; H -1.146 0.421 -2.488; H 2.434 -0.319 -3.015; H 2.555 -1.274 -1.528; H 1.687 -1.920 -2.926; C 2.643 0.070 1.224; N 1.340 -0.526 1.411; C 1.273 -1.369 2.574; H 3.426 -0.688 1.081; H 2.934 0.696 2.078; H 2.654 0.721 0.340; H 0.275 -1.800 2.680; H 1.499 -0.811 3.494; H 1.990 -2.200 2.515; C -2.663 -1.676 -0.461; N -1.797 -0.849 0.334; C -2.336 -0.572 1.646; H -3.644 -1.207 -0.619; H -2.843 -2.650 0.015; H -2.220 -1.865 -1.441; H -1.659 0.076 2.220; H -3.300 -0.049 1.592; H -2.484 -1.489 2.233"}}, {"species": "HCHO", "name": "formaldehyde", "formula": "CH2O", "smiles": "C=O", "spin": "singlet"}], "run_times": ["search over shapes, conformers and spins, with the learned potential OrbMol-v2, 3 runs (4 to 33 atoms): 12 to 302 s each on 4 vCPUs (AMD EPYC, Intel Xeon).", "PBE0-D3(BJ) relaxations and vibrations, in the DFT code, 2 runs (29 to 33 atoms): 204 to 828 s each on 16 vCPUs (AMD EPYC).", "single points in four functionals, with PBE0's charges and bond orders, in the DFT code, 3 runs (29 to 33 atoms): 120 to 240 s each on 16 vCPUs (AMD EPYC).", "PBE0-D3(BJ) relaxations and vibrations, in the DFT code (4 atoms): 8 s on 4 vCPUs (AMD EPYC).", "single points in four functionals, with PBE0's charges and bond orders, in the DFT code (4 atoms): 11 s on 4 vCPUs (AMD EPYC).", "PBE0 single points without and with spin–orbit coupling, in the DFT code, 2 runs (33 atoms): 32 to 38 s each on 16 vCPUs (AMD EPYC).", "CCSD(T) in a triple-zeta basis, and MP2 in a quadruple-zeta one, in the DFT code (33 atoms): 67 s on one H100.", "PBE0 single points without and with spin–orbit coupling, in the DFT code (29 atoms): 20 s on 8 vCPUs (AMD EPYC).", "CCSD(T) in a triple-zeta basis, and MP2 in a quadruple-zeta one, in the DFT code, 2 runs (29 to 33 atoms): 48 to 71 s each on one H200.", "PBE0 single points without and with spin–orbit coupling, in the DFT code (4 atoms): 3 s on 4 vCPUs (AMD EPYC).", "CCSD(T) in a triple-zeta basis, and MP2 in a quadruple-zeta one, in the DFT code (4 atoms): 4 s on 4 vCPUs (AMD EPYC).", "search for the saddle point, with the learned potential OrbMol-v2 (33 atoms): 2,293 s on 4 vCPUs (AMD EPYC).", "PBE0-D3(BJ) saddle search and vibrations, in the DFT code (33 atoms): 366 s on 16 vCPUs (AMD EPYC)."]}